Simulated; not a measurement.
{"formula": "C12H9BrN2O2S", "space_group": "P-1", "property": "electric field gradients and quadrupole couplings", "method": {"name": "r²SCAN+rVV10", "program": "dft", "known_error": "In our tests on 74 crystals, 83 quadrupole couplings of various elements lay typically 10% from the measured ones, and within 25% four times in five, though small ones can be far off."}, "notes": ["The gradients are for atoms at rest. Vzz is the tensor's principal value of largest size. A coupling is the size of eQVzz/h, for the isotope's tabulated quadrupole moment Q (Stone, IAEA, INDC(NDS)-0833, 2021). A site's number counts its element's sites in the structure's order.", "Our tests had no ²H, and no ¹⁴N in a molecule. Where water or a CH₃, NH₃ or NH₄ group turns, a measured coupling is an average, and can be far smaller.", "The remaining notes are on the crystal's structure and ground state.", "In a crystal of molecules, the gap in r²SCAN+rVV10 was typically 35 to 45% narrower than by G₀W₀ in our tests."], "caution": "Some of these results are doubtful; see the notes after them.", "structure": {"cell": {"a": 7.267, "b": 7.972, "c": 10.074, "alpha": 99.19, "beta": 88.73, "gamma": 91.43}, "sites": [["C", "2i", 0.0018, 0.1367, 0.3813], ["C", "2i", 0.0226, 0.1821, 0.1484], ["C", "2i", 0.0447, 0.5907, 0.3187], ["C", "2i", 0.0499, 0.743, 0.0839], ["C", "2i", 0.0804, 0.8543, 0.7393], ["C", "2i", 0.1034, 0.3536, 0.8827], ["C", "2i", 0.1058, 0.4243, 0.765], ["C", "2i", 0.1911, 0.1629, 0.3965], ["C", "2i", 0.1947, 0.6872, 0.2851], ["C", "2i", 0.1976, 0.7663, 0.1729], ["C", "2i", 0.2137, 0.2052, 0.165], ["C", "2i", 0.2963, 0.1972, 0.2875], ["H", "2i", 0.046, 0.5265, 0.4053], ["H", "2i", 0.0837, 0.8885, 0.5345], ["H", "2i", 0.2061, 0.8585, 0.9575], ["H", "2i", 0.2279, 0.8741, 0.7492], ["H", "2i", 0.2262, 0.4985, 0.7423], ["H", "2i", 0.2543, 0.1565, 0.4918], ["H", "2i", 0.3349, 0.4931, 0.9582], ["H", "2i", 0.317, 0.8407, 0.1496], ["H", "2i", 0.4437, 0.219, 0.2951], ["O", "2i", 0.3557, 0.0889, 0.9312], ["O", "2i", 0.471, 0.6858, 0.919], ["N", "2i", 0.0762, 0.8115, 0.9661], ["N", "2i", 0.2511, 0.3922, 0.9716], ["S", "2i", 0.355, 0.2413, 0.0302], ["Br", "2i", 0.4075, 0.7058, 0.3938]], "relaxed_in": "r²SCAN+rVV10", "starting_structure": "a measured one from the Crystallography Open Database"}, "values": {"sites": {"C1": {"Vzz_1e21_V_per_m2": 3.47, "asymmetry": 0.03}, "C2": {"Vzz_1e21_V_per_m2": -2.64, "asymmetry": 0.35}, "C3": {"Vzz_1e21_V_per_m2": 1.97, "asymmetry": 0.22}, "C4": {"Vzz_1e21_V_per_m2": -2.53, "asymmetry": 0.1}, "C5": {"Vzz_1e21_V_per_m2": 2.06, "asymmetry": 0.56}, "C6": {"Vzz_1e21_V_per_m2": -2.21, "asymmetry": 0.76}, "C7": {"Vzz_1e21_V_per_m2": 2.38, "asymmetry": 0.22}, "C8": {"Vzz_1e21_V_per_m2": 2.3, "asymmetry": 0.12}, "C9": {"Vzz_1e21_V_per_m2": -3.41, "asymmetry": 0.82}, "C10": {"Vzz_1e21_V_per_m2": 1.59, "asymmetry": 0.39}, "C11": {"Vzz_1e21_V_per_m2": 1.64, "asymmetry": 0.63}, "C12": {"Vzz_1e21_V_per_m2": 3.02, "asymmetry": 0.34}, "H1": {"Vzz_1e21_V_per_m2": 2.97, "asymmetry": 0.08, "isotope": "2H", "quadrupole_coupling_size_MHz": 0.205, "highest_NQR_line_MHz": 0.158}, "H2": {"Vzz_1e21_V_per_m2": 2.87, "asymmetry": 0.05, "isotope": "2H", "quadrupole_coupling_size_MHz": 0.198, "highest_NQR_line_MHz": 0.151}, "H3": {"Vzz_1e21_V_per_m2": 3.36, "asymmetry": 0.25, "isotope": "2H", "quadrupole_coupling_size_MHz": 0.232, "highest_NQR_line_MHz": 0.188}, "H4": {"Vzz_1e21_V_per_m2": 2.87, "asymmetry": 0.1, "isotope": "2H", "quadrupole_coupling_size_MHz": 0.198, "highest_NQR_line_MHz": 0.154}, "H5": {"Vzz_1e21_V_per_m2": 2.84, "asymmetry": 0.08, "isotope": "2H", "quadrupole_coupling_size_MHz": 0.196, "highest_NQR_line_MHz": 0.151}, "H6": {"Vzz_1e21_V_per_m2": 2.91, "asymmetry": 0.08, "isotope": "2H", "quadrupole_coupling_size_MHz": 0.201, "highest_NQR_line_MHz": 0.155}, "H7": {"Vzz_1e21_V_per_m2": 3.15, "asymmetry": 0.23, "isotope": "2H", "quadrupole_coupling_size_MHz": 0.218, "highest_NQR_line_MHz": 0.176}, "H8": {"Vzz_1e21_V_per_m2": 2.83, "asymmetry": 0.1, "isotope": "2H", "quadrupole_coupling_size_MHz": 0.196, "highest_NQR_line_MHz": 0.152}, "H9": {"Vzz_1e21_V_per_m2": 2.88, "asymmetry": 0.06, "isotope": "2H", "quadrupole_coupling_size_MHz": 0.199, "highest_NQR_line_MHz": 0.152}, "O1": {"Vzz_1e21_V_per_m2": 11.5, "asymmetry": 0.22, "isotope": "17O", "quadrupole_coupling_size_MHz": 7.13, "highest_NQR_line_MHz": 2.12}, "O2": {"Vzz_1e21_V_per_m2": 12.4, "asymmetry": 0.08, "isotope": "17O", "quadrupole_coupling_size_MHz": 7.69, "highest_NQR_line_MHz": 2.3}, "N1": {"Vzz_1e21_V_per_m2": -9.0, "asymmetry": 0.36, "isotope": "14N", "quadrupole_coupling_size_MHz": 4.45, "highest_NQR_line_MHz": 3.74}, "N2": {"Vzz_1e21_V_per_m2": -10.7, "asymmetry": 0.29, "isotope": "14N", "quadrupole_coupling_size_MHz": 5.31, "highest_NQR_line_MHz": 4.37}, "S": {"Vzz_1e21_V_per_m2": 4.15, "asymmetry": 0.54, "isotope": "33S", "quadrupole_coupling_size_MHz": 6.96, "highest_NQR_line_MHz": 3.65}, "Br": {"Vzz_1e21_V_per_m2": 73.4, "asymmetry": 0.09, "Vzz_axis": "towards a neighbouring C", "isotope": "79Br", "quadrupole_coupling_size_MHz": 548, "highest_NQR_line_MHz": 274}}}, "ground_state": {"method": "r²SCAN+rVV10", "program": "dft", "energy_above_hull_meV_per_atom": 297, "magnetic_order": "none"}, "notes_on_the_results": {"notes": ["By Löwdin's projections, Br's p orbital along the axis of Vzz holds 1.21 electrons, and the two across it 1.95 each on average. These counts move charge from anions to cations, so they compare only between sites with like neighbours, and to about 0.03 electron. In our tests such counts followed large changes of a gradient, but not always those of about 10%.", "Where the asymmetry is near 1, Vzz's sign and axis say little.", "The remaining notes are on the crystal's structure and ground state.", "Its volume ends 6% smaller than in the measured structure from which it began. The calculation leaves out thermal and zero-point expansion."]}, "run_times": {"this_property": ["r²SCAN+rVV10 single point with electric field gradients (54 atoms, 72 k-points): 27 s on 16 vCPUs (AMD EPYC).", "r²SCAN+rVV10 single point (54 atoms, 72 k-points): 80 s on 16 vCPUs (AMD EPYC).", "Together these used 29 vCPU-minutes."]}}